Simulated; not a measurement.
{"what": "the Ta 4f XPS line, atom by atom", "series": ["the Ta 4f line in this stack, by the atom's bonds and depth, with typical atoms of the commonest and the most unlike bondings", "the Ta 4f line of Ta in each bonding at an interface, from that of the TaN electrode there, by the stack"], "stack": "monoclinic HfO₂(001) between TaN(001) electrodes", "model": "The clean cell has 310 atoms and an area of 132 Å², with sides of 11.5 and 11.6 Å. It repeats the electrode and the oxide with no vacuum, so it's a shorted capacitor with two interfaces, whose outer planes of metal are 19.0 Å apart. The electrode is 5 atomic planes of stoichiometric rock-salt TaN(001). It's strained by +3.4% and +2.0% in the plane, to fit the oxide, which has r²SCAN's lattice. The oxide has its exact formula, with no further oxygen for the electrode. From interface 1 to 2, its planes of 10 cations have 12, 18, 20, 20, 20, 19 and 11 O atoms before, between and after them. The electrode has drawn O outwards, so that the oxide's outer layers are rebuilt and have O vacancies of their own. The learned potential PET-MAD annealed its faces from 2200 K, with springs that kept the electrode whole and the layers from mixing. r²SCAN took the lowest of 2 such stacks, tried 28 local disturbances on it (none of the last round lowered it by over 0.06 eV), and relaxed its atoms and period. It is one model, and a real interface has many structures. ", "method": "XPS binding energies by ΔSCF in VASP 6.6.1, with plane waves to 420 eV and PAW potentials, in the meta-GGA r²SCAN, the meta-GGA LAK and the GGA PBEsol, each self-consistent. A binding energy is the total energy with one core electron taken from one atom, less the ground state's, with the atoms held. The valence electrons relax about the hole. The hole is spherical and has no spin, and the other core electrons are frozen, so there are no multiplets, spin–orbit splittings, satellites or widths. The structures were relaxed beforehand in our DFT code's r²SCAN. The runs have the one k-point (¼, ¼, 0), 0.2 eV of Gaussian smearing and no spin. The electron goes to the Fermi level, so the cell stays neutral. The hole's periodic images are removed by this study's own model of a Gaussian charge between grounded plates, with the oxide's calculated optical permittivity. The metal's electrons screen the hole, partly on its own atom, whose gain is counted in the bands within about 1 eV of the Fermi level. Holes are made only in the metal and within about 5.5 Å of it, since in so small a cell a further one and its images can pull the oxide's conduction band down to the Fermi level. The PAW files are Hf_sv_GW, N, O and Ta_sv_GW. Where mixing didn't settle, a run went on by direct minimisation, and any error from FEXCP is that first try's.", "known_errors": "Against measurements, this study's HSE06 values (r²SCAN's at metals) were off on average by 0.32 eV (28.4%) in 55 shifts of atoms at interfaces or defects (with the right sign in 50 of the 51 of 0.3 eV or more), 0.33 eV (12.1%) in 16 shifts between layers (with the right sign in 16 of the 16 of 0.3 eV or more) and 0.42 eV (42% of a typical shift of 1 eV) in 38 lines counted from another element's or from a metal's Fermi level. Our marks are 25% with nine right signs in ten for each of the first two groups, and 0.5 eV for the third. By those, the first misses. Without GeO₂'s values, whose miss led us to change Ge's PAW file, the first group was 0.29 eV (26.6%) off, and the first misses. 49 more measured values have no calculated one. A measured peak's assignment to a bonding is itself often inferred, and some were measured on another shell, as Ga's and Ge's 3d. As a test of the frozen core, HSE06's shifts between gas molecules were set against all-electron ΔSCF in PySCF: Ta 4f was, in one shift, 0.02 eV (1%) too small. The oxide's binding energies include this model's interface dipole, and are probably too high: against 18 measurements, such stacks' barriers for electrons in our DFT code's HSE06 were 0.8 eV off on average (25%) with oxidised interfaces and 1.3 eV (42%) with stoichiometric ones, mostly too low. In r²SCAN, in two stacks on Ru, a 4 × 4 mesh of k-points lowered the metal's line by 0.12 to 0.13 eV, which can be most of a metal atom's shift, and six of the oxide's by up to 0.06 eV (6% of a shift of 1 eV). In four stacks, twice the area moved eight of the oxide's lines by −0.07 to +0.12 eV. It raised most those whose hole draws part of an electron into the oxide, as happens where the barrier is low. ", "conventions": "A shift is positive where the binding energy is higher, and counts from a layer's mean line in the clean stack: Ta 4f from that of the electrode. A mean line is that of the layer's regular inner atoms, with their mean initial state and the mean screening of up to three of them. In the oxide they are those 3 to 5.5 Å from the metal, which screens them more than it would a thick film, and so unevenly that this zero is uncertain by a few tenths of an eV. A shift's initial-state part is that of the core's Kohn–Sham level in the ground state, and its final-state part is the rest, which comes from how the hole is screened. Each binding energy is calculated as a difference from the same line in a gas. A shift uses no measured value. Bader charges are our DFT code's, in r²SCAN, without the hole. Atoms keep their numbers in the clean stack. A depth counts from the plane that divides two layers, which an interface's own atoms can lie on either side of.", "mean_lines": [{"line": "Ta 4f", "layer": "electrode", "inner_atoms": 15, "of_which_a_hole_counts_in_the_mean": 1, "shift_eV": "the zero", "Ta 4f binding energy from the Fermi level, less that of gaseous TaF₅ from the vacuum, eV": {"r²SCAN": -11.95, "LAK": -11.87, "PBEsol": -11.5}, "standard_deviation_of_their_initial_state_shifts_in_PBEsol_eV": 0.22}], "atoms_with_a_hole": [{"atom": "Ta72", "place": "4.3 Å into the electrode from the electrode's outer plane at interface 1", "bonds_angstrom": {"N68": 2.131, "N38": 2.14, "N60": 2.149, "N90": 2.179, "N69": 2.31, "N61": 2.373}, "bader_charge": 1.97, "Ta 4f shift, eV": {"r²SCAN": 0.3, "LAK": 0.31, "PBEsol": 0.24}, "parts_of_PBEsol's_shift_eV": {"initial_state": 0.15, "final_state": 0.09}, "Ta 4f binding energy from the Fermi level, less that of gaseous TaF₅ from the vacuum, eV": {"r²SCAN": -11.65, "LAK": -11.56, "PBEsol": -11.26}}, {"atom": "Ta78", "place": "4.3 Å into the electrode from the electrode's outer plane at interface 1", "bonds_angstrom": {"N59": 2.172, "N103": 2.184, "N51": 2.217, "N63": 2.333, "N75": 2.349, "N53": 2.385, "Ta57": 2.823}, "bader_charge": 1.72, "Ta 4f shift, eV": {"r²SCAN": 0.02, "LAK": 0.02, "PBEsol": 0.06}, "parts_of_PBEsol's_shift_eV": {"initial_state": 0.06, "final_state": 0.0}, "Ta 4f binding energy from the Fermi level, less that of gaseous TaF₅ from the vacuum, eV": {"r²SCAN": -11.92, "LAK": -11.85, "PBEsol": -11.45}}, {"atom": "Ta102", "place": "2.2 Å into the electrode from the electrode's outer plane at interface 1", "bonds_angstrom": {"N70": 2.129, "N99": 2.202, "N82": 2.215, "N122": 2.325, "Ta96": 3.088}, "bader_charge": 1.41, "Ta 4f shift, eV": {"r²SCAN": -0.42, "LAK": -0.41, "PBEsol": -0.41}, "parts_of_PBEsol's_shift_eV": {"initial_state": -0.46, "final_state": 0.05}, "Ta 4f binding energy from the Fermi level, less that of gaseous TaF₅ from the vacuum, eV": {"r²SCAN": -12.37, "LAK": -12.27, "PBEsol": -11.91}}, {"atom": "Ta86", "place": "2.1 Å into the electrode from the electrode's outer plane at interface 1", "bonds_angstrom": {"N83": 2.134, "N106": 2.174, "N92": 2.188, "N54": 2.247, "N82": 2.258, "N79": 2.472}, "bader_charge": 1.75, "Ta 4f shift, eV": {"r²SCAN": -0.19, "LAK": -0.21, "PBEsol": -0.15}, "parts_of_PBEsol's_shift_eV": {"initial_state": -0.2, "final_state": 0.05}, "Ta 4f binding energy from the Fermi level, less that of gaseous TaF₅ from the vacuum, eV": {"r²SCAN": -12.14, "LAK": -12.07, "PBEsol": -11.66}}, {"atom": "Ta128", "place": "in the electrode's outer plane at interface 1", "bonds_angstrom": {"N108": 2.118, "N120": 2.176, "N98": 2.216, "N127": 2.249, "O136": 2.282}, "bader_charge": 1.61, "Ta 4f shift, eV": {"r²SCAN": -0.17, "LAK": -0.18, "PBEsol": -0.16}, "parts_of_PBEsol's_shift_eV": {"initial_state": -0.24, "final_state": 0.08}, "Ta 4f binding energy from the Fermi level, less that of gaseous TaF₅ from the vacuum, eV": {"r²SCAN": -12.12, "LAK": -12.05, "PBEsol": -11.66}}, {"atom": "Ta117", "place": "in the electrode's outer plane at interface 1", "bonds_angstrom": {"O155": 2.215, "N112": 2.216, "N83": 2.224, "N106": 2.244, "N107": 2.255, "N113": 2.318, "Ta95": 2.784}, "bader_charge": 1.88, "Ta 4f shift, eV": {"r²SCAN": 0.21, "LAK": 0.21, "PBEsol": 0.22}, "parts_of_PBEsol's_shift_eV": {"initial_state": 0.15, "final_state": 0.07}, "Ta 4f binding energy from the Fermi level, less that of gaseous TaF₅ from the vacuum, eV": {"r²SCAN": -11.73, "LAK": -11.66, "PBEsol": -11.29}}, {"atom": "Ta123", "place": "in the electrode's outer plane at interface 1", "bonds_angstrom": {"N105": 2.06, "N89": 2.115, "N111": 2.179, "N120": 2.187, "N112": 2.551, "Hf150": 3.302}, "bader_charge": 1.51, "Ta 4f shift, eV": {"r²SCAN": 0.14, "LAK": 0.17, "PBEsol": 0.09}, "parts_of_PBEsol's_shift_eV": {"initial_state": 0.06, "final_state": 0.03}, "Ta 4f binding energy from the Fermi level, less that of gaseous TaF₅ from the vacuum, eV": {"r²SCAN": -11.81, "LAK": -11.7, "PBEsol": -11.41}}, {"atom": "Ta24", "place": "in the electrode's outer plane at interface 2", "bonds_angstrom": {"N17": 2.289, "N23": 2.293, "N16": 2.339, "N4": 2.35, "N46": 2.37, "Ta48": 2.817, "Hf297": 3.156}, "bader_charge": 1.1, "Ta 4f shift, eV": {"r²SCAN": -0.31, "LAK": -0.32, "PBEsol": -0.23}, "parts_of_PBEsol's_shift_eV": {"initial_state": -0.17, "final_state": -0.06}, "Ta 4f binding energy from the Fermi level, less that of gaseous TaF₅ from the vacuum, eV": {"r²SCAN": -12.25, "LAK": -12.19, "PBEsol": -11.73}}, {"atom": "Ta14", "place": "in the electrode's outer plane at interface 2", "bonds_angstrom": {"O301": 2.143, "N3": 2.198, "N32": 2.2, "N9": 2.248, "N10": 2.253, "N4": 2.397, "Ta13": 2.743, "Ta43": 2.764}, "bader_charge": 1.97, "Ta 4f shift, eV": {"r²SCAN": 0.28, "LAK": 0.26, "PBEsol": 0.28}, "parts_of_PBEsol's_shift_eV": {"initial_state": 0.29, "final_state": -0.01}, "Ta 4f binding energy from the Fermi level, less that of gaseous TaF₅ from the vacuum, eV": {"r²SCAN": -11.66, "LAK": -11.6, "PBEsol": -11.22}}, {"atom": "Ta6", "place": "in the electrode's outer plane at interface 2", "bonds_angstrom": {"N4": 2.061, "O305": 2.128, "N16": 2.133, "N28": 2.152, "N3": 2.307, "N1": 2.51}, "bader_charge": 2.19, "Ta 4f shift, eV": {"r²SCAN": 0.62, "LAK": 0.63, "PBEsol": 0.54}, "parts_of_PBEsol's_shift_eV": {"initial_state": 0.54, "final_state": 0.0}, "Ta 4f binding energy from the Fermi level, less that of gaseous TaF₅ from the vacuum, eV": {"r²SCAN": -11.33, "LAK": -11.24, "PBEsol": -10.96}}, {"atom": "Ta22", "place": "in the electrode's outer plane at interface 2", "bonds_angstrom": {"N11": 2.168, "N40": 2.201, "N10": 2.206, "N18": 2.227, "O307": 2.271, "N2": 2.502}, "bader_charge": 1.84, "Ta 4f shift, eV": {"r²SCAN": 0.11, "LAK": 0.09, "PBEsol": 0.15}, "parts_of_PBEsol's_shift_eV": {"initial_state": 0.19, "final_state": -0.04}, "Ta 4f binding energy from the Fermi level, less that of gaseous TaF₅ from the vacuum, eV": {"r²SCAN": -11.84, "LAK": -11.77, "PBEsol": -11.35}}, {"atom": "Ta43", "place": "2.0 Å into the electrode from the electrode's outer plane at interface 2", "bonds_angstrom": {"N39": 2.019, "N31": 2.173, "N32": 2.229, "N9": 2.249, "N61": 2.335, "N38": 2.441, "Ta13": 2.718, "Ta14": 2.764}, "bader_charge": 1.78, "Ta 4f shift, eV": {"r²SCAN": -0.23, "LAK": -0.25, "PBEsol": -0.19}, "parts_of_PBEsol's_shift_eV": {"initial_state": -0.26, "final_state": 0.07}, "Ta 4f binding energy from the Fermi level, less that of gaseous TaF₅ from the vacuum, eV": {"r²SCAN": -12.18, "LAK": -12.12, "PBEsol": -11.69}}], "agreement_of_the_functionals_on_those_shifts": {"margin": 0.1, "all methods": {"on_each_atom's_sign": {"agree": 9, "disagree": 0, "too_close_to_tell": 3}, "on_each_pair's_order": {"agree": 49, "disagree": 0, "too_close_to_tell": 17}}, "LAK against r²SCAN": {"on_each_atom's_sign": {"agree": 10, "disagree": 0, "too_close_to_tell": 2}, "on_each_pair's_order": {"agree": 53, "disagree": 0, "too_close_to_tell": 13}, "mean_difference": -0.00333, "mean_absolute_difference_as_percent_of_the_mean_size": 5.3, "mean_absolute_difference_in_changes_between_atoms_as_percent_of_their_mean_size": 5.2}, "PBEsol against r²SCAN": {"on_each_atom's_sign": {"agree": 10, "disagree": 0, "too_close_to_tell": 2}, "on_each_pair's_order": {"agree": 51, "disagree": 0, "too_close_to_tell": 15}, "mean_difference": 0.00667, "mean_absolute_difference_as_percent_of_the_mean_size": 15.3, "mean_absolute_difference_in_changes_between_atoms_as_percent_of_their_mean_size": 15.2}}, "PBEsol's initial-state shifts of all the Ta atoms, with no hole": [{"layer": "electrode", "bonded_to": "five N and one Hf", "atoms": 1, "mean_eV": 0.06}, {"layer": "electrode", "bonded_to": "five N, one Hf and one Ta", "atoms": 1, "mean_eV": -0.17}, {"layer": "electrode", "bonded_to": "five N", "atoms": 1, "mean_eV": -0.23}, {"layer": "electrode", "bonded_to": "six N", "atoms": 20, "mean_eV": -0.05, "range_eV": [-0.48, 0.37]}, {"layer": "electrode", "bonded_to": "six N and one Ta", "atoms": 14, "mean_eV": -0.02, "range_eV": [-0.41, 0.22]}, {"layer": "electrode", "bonded_to": "six N and two Ta", "atoms": 2, "mean_eV": -0.29, "range_eV": [-0.31, -0.26]}, {"layer": "electrode", "bonded_to": "five N and one O", "atoms": 17, "mean_eV": 0.25, "range_eV": [-0.14, 0.58]}, {"layer": "electrode", "bonded_to": "five N, one O and one Ta", "atoms": 3, "mean_eV": 0.2, "range_eV": [0.15, 0.25]}, {"layer": "electrode", "bonded_to": "five N, two Ta and one O", "atoms": 2, "mean_eV": 0.15, "range_eV": [0.01, 0.29]}, {"layer": "electrode", "bonded_to": "five N and one Ta", "atoms": 1, "mean_eV": -0.29}, {"layer": "electrode", "bonded_to": "four N and one O", "atoms": 2, "mean_eV": 0.03, "range_eV": [-0.24, 0.31]}, {"layer": "electrode", "bonded_to": "four N and one Ta", "atoms": 1, "mean_eV": -0.46}], "median minutes for one hole on 32 CPUs, with each functional starting from the last one's orbitals": {"PBEsol": 15.3, "r²SCAN": 32.7, "LAK": 16.5}, "run_times": ["single points of the ground state in VASP, in PBEsol, then r²SCAN, then LAK (310 atoms): 1,639 s on 32 vCPUs (AMD EPYC).", "single points with a core hole in VASP, in PBEsol, then r²SCAN, then LAK, 12 runs (310 atoms): 1,934 to 5,795 s each on 32 vCPUs (AMD EPYC, Intel Xeon)."]}